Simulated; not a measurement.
{"material": "amorphous Ge₅₀Te₃₅Se₁₅", "family": "selector and phase-change alloys", "design": {"base": "Ge", "second": "Se", "second_percent": 15, "third": "Te", "third_percent": 35, "fourth": null, "fourth_percent": 0}, "nominal_atomic_percent": {"Ge": 50.0, "Se": 15.0, "Te": 35.0}, "method": "One cell of this glass, which learned potentials quenched from the melt and DFT then relaxed. One cell's values scatter about the glass's. The melts were cooled under a load, which was chosen to bring six trial glasses near their measured densities. So fast a quench leaves more disorder than a real glass has, and the composition may really crystallise or unmix. VASP then calculated the cells in r²SCAN+rVV10 at one k-point, without spin. A cell counts as relaxed if no force is over 0.15 eV/Å. A learned potential proposes how the ions follow a strain or a field, and directions in which it slides are pinned. That can leave one cell's modulus a fifth too high. The moduli are Voigt's averages, an upper bound. Neighbours are counted within 0.4 Å of the sum of their covalent radii but not across four-membered rings, and their means are over the atoms. The mean bond length averages each kind of bond's median. The formation energy is from the elements' crystals and molecules, whose runs had their own cutoff and k-meshes, with no correction. The electrons' responses are plain r²SCAN's. The spectrum is of independent electrons on a finer mesh, with the empty bands raised by HSE06's shift. Tauc's line is fitted where α is 100,000 to 400,000 per cm. The index is at 1550 nm, from that spectrum alone. The index leaves out the defects' absorption, below the Tauc gap or under 0.25 eV in r²SCAN. A nearly gapless cell's index can be a fifth from the others'.", "check_against_measurements": {"summary": "Against measurements on chalcogenide films and glasses, this method's mean error, and its root-mean-square error in a change, were: density 3% low and 4% (32 cases, and 1 with no value); Young's modulus 14% low and 20% (32 cases); index 7% high and 11% (18 cases); dielectric constant κ 4% high and 24% (8 cases, and 2 with no value); Tauc gap 22% low and 29% (27 cases). Over amorphous materials of all sorts, they were 1% high and 2% for 50 bond lengths, and 1% high and 13% for 53 coordination numbers. Between like materials the Tauc gap did no better than predicting no change. There were too few cases to judge dielectric constant κ. No formation energy or thermal conductivity was compared.", "properties": {"density": {"bar": "met", "least_change_taken_as_resolved": "10%"}, "Young's modulus": {"bar": "missed, with an error in a change of 20%, against a bar of 13% and 44% for predicting no change", "least_change_taken_as_resolved": "22%"}, "refractive index": {"bar": "missed, with an error in a change of 11%, against a bar of 3.5% and 22% for predicting no change", "least_change_taken_as_resolved": "13%"}, "mean bond length": {"bar": "missed, with an error in a change of 2.7% among films, against a bar of 2% and 22% for predicting no change", "least_change_taken_as_resolved": "4%"}, "mean coordination number": {"bar": "missed, with an error in a change of 13% (15% among films), against a bar of 10% and 69% for predicting no change", "least_change_taken_as_resolved": "17%"}}, "failed": {"Tauc gap, between like materials": "an error in a change of 29%, against a bar of 9% and 24% for predicting no change"}}, "atoms_in_the_cell": {"Ge": 50, "Se": 15, "Te": 35}, "density_g_per_cm3": 5.401, "youngs_modulus_gpa": 31.971, "mean_coordination": 2.98, "mean_bond_length_angstrom": 2.663, "formation_energy_ev_per_atom": 0.015, "refractive_index": 4.534, "tauc_gap_ev": 0.511, "bulk_modulus_gpa": 23.474, "shear_modulus_gpa": 12.557, "hse06_gap_between_levels_at_gamma_ev": 0.345, "failures": ["It gave no response to a field. Its gap in r²SCAN is under 0.25 eV, which is too narrow for a finite field."], "structure_from_the_learned_potential": {"cubic_cell_side_angstrom": 14.113, "positions_angstrom": {"Ge": [[9.322, 10.751, 9.053], [3.067, 11.346, 0.883], [11.236, 7.383, 1.215], [3.894, 8.24, 5.064], [6.445, 7.284, 12.102], [5.381, 3.225, 5.9], [13.19, 8.622, 4.653], [8.355, 11.412, 3.774], [1.556, 14.05, 12.404], [12.19, 0.067, 1.22], [1.485, 1.898, 9.344], [6.757, 9.148, 0.789], [2.193, 5.04, 3.154], [2.754, 8.434, 11.143], [9.866, 7.523, 10.24], [10.6, 3.934, 5.518], [6.937, 6.824, 1.855], [4.592, 1.342, 14.046], [0.876, 6.385, 7.881], [7.51, 4.935, 8.753], [12.466, 6.181, 8.144], [11.047, 13.77, 10.162], [3.884, 13.703, 7.06], [3.039, 8.399, 1.063], [6.532, 8.725, 7.913], [9.129, 13.684, 6.766], [7.164, 1.951, 12.422], [0.774, 10.852, 1.92], [12.475, 1.492, 7.841], [8.881, 7.712, 12.546], [13.241, 0.369, 11.71], [9.665, 0.173, 1.116], [11.847, 12.389, 4.128], [2.263, 12.276, 10.809], [6.736, 4.133, 2.025], [1.849, 3.343, 5.647], [4.345, 4.194, 10.743], [13.717, 7.596, 13.587], [11.698, 3.059, 3.4], [13.309, 4.934, 2.846], [11.136, 3.191, 13.135], [7.206, 6.428, 5.512], [9.978, 9.964, 6.59], [7.315, 13.12, 0.686], [13.253, 9.837, 10.262], [6.52, 11.208, 2.102], [4.205, 0.308, 3.517], [0.201, 10.195, 7.935], [4.342, 11.225, 9.739], [3.0, 6.146, 13.97]], "Se": [[1.567, 6.361, 12.038], [7.363, 9.737, 10.008], [12.723, 5.422, 0.424], [0.551, 8.34, 1.828], [13.11, 1.806, 13.905], [4.94, 6.22, 6.212], [8.578, 7.28, 7.278], [6.199, 0.837, 1.895], [1.972, 8.402, 8.736], [4.049, 7.027, 2.835], [12.423, 8.54, 7.12], [9.134, 6.235, 0.391], [7.653, 7.993, 3.827], [5.182, 9.094, 13.06], [2.07, 4.207, 0.793]], "Te": [[0.358, 13.087, 9.257], [0.39, 11.283, 4.473], [13.135, 2.754, 10.214], [2.433, 2.369, 11.85], [5.407, 5.09, 13.287], [12.536, 7.275, 10.749], [9.744, 0.948, 12.244], [9.368, 4.945, 10.618], [13.34, 3.7, 6.29], [10.529, 9.967, 3.556], [9.781, 2.836, 1.452], [9.869, 2.176, 7.534], [4.463, 13.932, 9.565], [8.395, 13.218, 9.352], [5.958, 0.421, 5.681], [3.453, 11.149, 7.169], [0.906, 10.192, 12.211], [9.21, 13.915, 3.785], [4.23, 11.449, 3.355], [4.401, 3.332, 3.368], [11.069, 11.117, 11.14], [1.33, 7.107, 5.37], [6.366, 2.625, 9.889], [11.29, 6.454, 3.792], [5.941, 13.532, 12.537], [5.496, 6.702, 9.728], [1.825, 0.635, 5.871], [13.194, 0.863, 3.499], [11.544, 12.34, 6.847], [2.32, 14.089, 0.859], [7.428, 11.133, 6.19], [2.559, 4.32, 8.186], [8.927, 10.037, 13.786], [12.837, 11.78, 0.492], [7.793, 3.994, 4.669]]}}, "structure_relaxed_by_dft": {"cubic_cell_side_angstrom": 14.184, "positions_angstrom": {"Ge": [[9.374, 10.69, 9.247], [3.117, 11.603, 0.902], [11.086, 7.182, 1.377], [3.798, 8.441, 5.037], [6.544, 7.157, 12.228], [5.048, 3.234, 5.549], [13.215, 8.778, 4.682], [8.416, 11.572, 3.805], [1.577, 14.013, 12.493], [12.361, 0.082, 1.216], [1.455, 1.762, 9.365], [6.829, 9.148, 0.916], [2.343, 5.092, 2.932], [2.873, 8.318, 11.044], [10.04, 7.502, 10.316], [10.752, 3.773, 5.581], [6.499, 6.967, 2.164], [4.62, 1.323, 14.123], [0.902, 6.488, 7.856], [7.54, 4.908, 8.834], [12.561, 6.268, 8.208], [11.022, 13.816, 10.265], [3.898, 13.839, 7.016], [3.0, 8.451, 0.517], [6.486, 8.841, 8.287], [9.095, 13.718, 6.863], [7.102, 1.883, 12.381], [0.819, 10.991, 1.921], [12.632, 1.559, 7.799], [9.002, 7.684, 12.623], [13.285, 0.299, 11.806], [9.84, 0.04, 1.055], [11.885, 12.507, 4.286], [2.319, 12.129, 10.927], [6.987, 4.371, 2.18], [2.261, 3.481, 5.792], [4.365, 4.121, 10.825], [13.066, 8.134, 0.019], [11.763, 2.884, 3.43], [13.396, 4.913, 2.928], [11.281, 3.266, 13.246], [7.092, 6.635, 5.735], [9.909, 10.019, 6.746], [7.39, 13.114, 0.459], [13.326, 9.715, 10.382], [6.607, 11.331, 2.06], [4.385, 0.236, 3.448], [0.116, 10.221, 8.04], [4.377, 11.243, 9.581], [2.958, 6.085, 13.698]], "Se": [[1.88, 6.102, 11.584], [7.477, 9.734, 10.377], [12.884, 5.597, 0.513], [0.466, 8.53, 1.912], [13.278, 1.867, 13.979], [4.787, 6.473, 6.281], [8.507, 7.404, 7.497], [6.341, 0.734, 1.8], [2.046, 8.505, 8.662], [3.969, 7.245, 2.58], [12.456, 8.617, 7.155], [9.181, 6.109, 0.317], [7.442, 8.188, 4.013], [5.242, 9.01, 13.24], [1.9, 4.303, 0.636]], "Te": [[0.374, 13.104, 9.45], [0.396, 11.39, 4.511], [13.212, 2.685, 10.274], [2.445, 2.279, 11.878], [5.509, 4.98, 13.401], [12.68, 7.151, 10.903], [9.766, 1.142, 12.172], [9.438, 4.912, 10.667], [13.431, 3.838, 6.242], [10.614, 10.137, 3.509], [9.918, 2.732, 1.449], [9.988, 2.177, 7.632], [4.433, 13.974, 9.558], [8.428, 13.188, 9.474], [6.045, 0.627, 5.688], [3.447, 11.273, 7.008], [0.981, 9.976, 12.268], [9.353, 14.053, 3.806], [4.341, 11.603, 3.397], [4.508, 3.375, 2.889], [11.169, 11.057, 11.256], [1.309, 7.136, 5.296], [6.409, 2.568, 9.84], [11.38, 6.45, 3.975], [5.782, 13.541, 12.477], [5.507, 6.686, 9.854], [1.866, 0.823, 5.826], [13.426, 0.842, 3.532], [11.56, 12.416, 6.981], [2.322, 0.058, 0.965], [7.428, 11.254, 6.204], [2.513, 4.391, 8.35], [9.023, 9.953, 13.966], [13.06, 11.876, 0.328], [7.678, 4.146, 4.994]]}}, "run_times": ["melt and quench on a learned NEP in LAMMPS, and an anneal on PET-MAD-S 1.6, 6 runs (100 atoms): 893 to 1,124 s each on 4 vCPUs (AMD EPYC, Intel Xeon).", "r²SCAN+rVV10 relaxation in VASP, 6 runs (100 atoms): 463 to 1,796 s each on 16 vCPUs (AMD EPYC, Intel Xeon).", "r²SCAN response to a field in VASP, with no result, 3 runs: 60 to 95 s each on 16 vCPUs (AMD EPYC, Intel Xeon).", "r²SCAN+rVV10 elastic constants in VASP, 6 runs (100 atoms): 986 to 1,498 s each on 16 vCPUs (AMD EPYC, Intel Xeon).", "HSE06 levels in VASP, 4 runs (100 atoms): 179 to 280 s each on 16 vCPUs (AMD EPYC).", "r²SCAN optical spectrum in VASP, 4 runs (100 atoms): 468 to 757 s each on 16 vCPUs (AMD EPYC, Intel Xeon).", "r²SCAN response to a field in VASP (100 atoms): 3,998 s on 16 vCPUs (AMD EPYC).", "r²SCAN+rVV10 force constants in VASP (100 atoms): 620 s on 16 vCPUs (AMD EPYC)."]}